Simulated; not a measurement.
{"formula": "LaRh2SnP", "space_group": "P4/nmm", "property": "relaxed structure and formation energy", "method": {"name": "r²SCAN", "program": "dft", "known_error": "On compounds other than oxides and halides in our tests, it missed measured formation enthalpies by 0.06 eV per atom and volumes by 1.6% on average. Its competing phases and elements may have used any of our builds. Put on one zero, their energies agreed within 0.13 meV per atom in nine of ten, but about one magnetic run in fifty ended in another state."}, "notes": ["A learned potential took the relaxation's first steps, and DFT finished it. No distortion of lower symmetry was looked for, except any that an order of spins or orbitals brings, so the crystal may be unstable against one.", "The values with spin–orbit coupling rest on a further run, with no atom moved. All the others leave it out.", "The hull is built from a list of measured and predicted phases of these elements, in the same method. Most of those were relaxed by a learned potential and then loosely by DFT, which in a few left the potential's cell as it was.", "In our tests the cohesive energies of 22 transition metals missed by 0.4 eV per atom on average, and a compound carries its elements' errors in proportion.", "The states at the Fermi level are averaged over about 0.1 eV.", "A label such as Rh1 counts that element's sites, in the structure's order.", "Our list of phases has no other structure of this formula, so none was compared.", "r²SCAN puts grey tin, the reference for Sn, about 0.1 eV per atom too far below white tin, the metal (against the real difference in Mehl et al., arXiv:2010.07168). So a metal's formation energy can be about 0.1 eV too high for each Sn atom, as our fit to measured intermetallics also finds, with a wide scatter. That changes its energy above the hull only where elemental Sn is a competing phase."], "structure": {"origin_choice": 2, "cell": {"a": 4.182, "c": 10.822}, "sites": [["La", "2c", 0.25, 0.25, 0.2325], ["Rh", "2a", 0.75, 0.25, 0], ["Rh", "2c", 0.25, 0.25, 0.6661], ["Sn", "2b", 0.75, 0.25, 0.5], ["P", "2c", 0.25, 0.25, 0.8783]], "relaxed_in": "r²SCAN", "before_relaxation": {"source": "a calculated one from the Open Quantum Materials Database", "space_group": "P4/nmm", "origin_choice": 2, "cell": {"a": 4.189, "c": 10.964}, "sites": [["La", "2c", 0.25, 0.25, 0.2319], ["Rh", "2a", 0.75, 0.25, 0], ["Rh", "2c", 0.25, 0.25, 0.6684], ["Sn", "2b", 0.75, 0.25, 0.5], ["P", "2c", 0.25, 0.25, 0.879]]}}, "values": {"formation_energy_eV_per_atom": -1.032, "energy_above_hull_meV_per_atom": 20, "cohesive_energy_eV_per_atom": 5.32, "band_gap_eV": 0.0, "states_at_fermi_level_per_eV_per_atom": 0.55, "unenhanced_sommerfeld_coefficient_mJ_per_K2_per_mol_of_atoms": 1.3, "density_g_per_cm3": 8.67, "volume_Å3_per_atom": 18.93, "magnetic_order": "none", "formation_energy_with_spin_orbit_eV_per_atom": -1.031, "band_gap_with_spin_orbit_eV": 0.0, "states_at_fermi_level_with_spin_orbit_per_eV_per_atom": 0.55, "dimensions_of_bonding": 3, "is_polar": false, "nearest_neighbours_Å": {"Rh–P": 2.3, "Rh–Sn": 2.76, "La–Rh": 3.15}, "neighbours": {"La": "8 Rh (4 at 3.15 and 4 at 3.27 Å), 4 P at 3.19 Å and 4 Sn at 3.57 Å [1 more P at 3.83 Å]", "Rh1": "4 P at 2.47 Å, 4 Rh at 2.96 Å and 4 La at 3.27 Å [RhP₄ tetrahedron, angles 106 to 116°]", "Rh2": "1 P at 2.30 Å, 4 Sn at 2.76 Å and 4 La at 3.15 Å", "Sn": "4 Rh at 2.76 Å, 4 Sn at 2.96 Å and 4 La at 3.57 Å [distorted cuboctahedron]", "P": "5 Rh (1 at 2.30 and 4 at 2.47 Å) and 4 La at 3.19 Å"}, "lowest_mixture_of_other_formulas": [{"formula": "La7Rh17P12", "space_group": "C2/m", "share_of_atoms": 0.491, "formation_energy_eV_per_atom": -1.214, "structure_is_by_analogy": true}, {"formula": "LaRh2Sn2", "space_group": "P4/nmm", "share_of_atoms": 0.261, "formation_energy_eV_per_atom": -0.813, "structure_is_from": "OQMD"}, {"formula": "LaRh4Sn6", "space_group": "I-42m", "share_of_atoms": 0.175, "formation_energy_eV_per_atom": -0.633, "structure_is_from": "OQMD"}, {"formula": "LaP", "space_group": "Fm-3m", "share_of_atoms": 0.073, "formation_energy_eV_per_atom": -1.823, "structure_is_from": "the Materials Project"}], "energy_above_that_mixture_meV_per_atom": 20}, "notes_on_the_results": {"notes": ["Through its 4 P, La shares edges with 4 La and 4 Rh, and corners with 4 La (La–P–La 136°) and 12 Rh. Through its 4 P, Rh1 shares edges with 4 La and 4 Rh, and corners with 8 La and 8 Rh (Rh–P–Rh 116 to 122°). Through its 1 P, Rh2 shares corners with 4 La and 4 Rh (Rh–P–Rh 122°). That count leaves out Sn.", "The formation energy is relative to double hcp La, fcc Rh, grey Sn and black P (measured enthalpies usually start from red P or else from white P, which lies higher).", "No lower state came from starting with parallel or opposed spins."]}, "run_times": {"relaxation_and_ground_state": ["The learned potential PET-MAD, first guess at the structure, which DFT may not use (10 atoms): 11 s on 4 vCPUs (AMD EPYC).", "r²SCAN single point, 9 runs (10 atoms): from 7 s (196 k-points, light settings) to 18 s (196 k-points, spin-polarised, light settings) on 4 vCPUs (AMD EPYC), summing to 1.9 min.", "r²SCAN single point, 3 runs (20 atoms, spin-polarised, light settings): from 14 s (98 k-points) to 20 s (100 k-points) on 16 vCPUs (AMD EPYC), summing to 53 s.", "r²SCAN relaxation (10 atoms, 196 k-points, 6 steps): 17 s on 4 vCPUs (AMD EPYC).", "r²SCAN single point with band energies (10 atoms, 256 k-points, bands at 115 k-points): 11 s on 16 vCPUs (AMD EPYC).", "r²SCAN single point with density of states (10 atoms, 147 k-points, 1,176-point k-mesh for the density of states): 12 s on 4 vCPUs (AMD EPYC).", "r²SCAN+SOC single point with density of states (10 atoms, 147 k-points, 1,176-point k-mesh for the density of states): 24 s on 16 vCPUs (AMD EPYC).", "Together these used 34 vCPU-minutes."]}}